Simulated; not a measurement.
{"formula": "YPSe3S", "space_group": "P-1", "property": "Seebeck coefficient against doping and temperature", "of": {"carriers": "holes"}, "method": {"name": "Boltzmann equation at a constant relaxation time, on HSE06's bands with spin–orbit coupling, as our own script fitted them to its levels and r²SCAN's", "program": "The DFT code and BoltzTraP2 26.3.1", "known_error": "In our only tests with gaps over 1 eV in r²SCAN, on three oxides and TiCoSb, whose gaps reach 2.2 eV, it fell short of all 14 measured coefficients, typically by a third."}, "notes": ["BoltzTraP2 interpolated the bands from 293 k-points that symmetry leaves distinct, and misses further points near the edges by about 1 meV.", "Each mass is that of one parabolic band with as many holes and the same conductivity or Seebeck coefficient.", "The values without an axis are for grains of all orientations side by side. In so low a symmetry the axes are the conductivity's principal ones, which are found anew at each doping and temperature.", "While one sign of carrier conducts, the coefficient depends on how the relaxation time changes with energy, and not on its length. The second set of values has scattering in proportion to the density of states, which in doped crystals missed measurements by more, nearly always falling short, and sometimes had the wrong sign.", "The highest power factor is sought among the dopings of 10¹⁷ to 10²¹ per cm³ that give the coefficient the carriers' own sign, and leave the Fermi level within 0.5 eV of the gap.", "Doping only moves the Fermi level in the static crystal's bands, which is crude at 10²¹ per cm³. Phonon drag and polarons are left out, and whether the crystal can be so doped or so heated isn't calculated.", "The remaining notes are on the crystal's structure and ground state.", "The gap in r²SCAN+rVV10 is typically 20 to 30% too narrow, by our tests."], "caution": "The crystal's structure or ground state is in some doubt; see the notes after the results.", "values": {"net_doping_per_cm3": [1e+18, 1e+19, 1e+20, 1e+21], "seebeck_coefficient_microvolt_per_K": {"300 K": [576, 380, 196, 64], "600 K": [681, 483, 289, 122], "900 K": [740, 541, 345, 163]}, "seebeck_coefficient_with_scattering_by_density_of_states_microvolt_per_K": {"300 K": [504, 308, 129, 27], "600 K": [608, 410, 218, 60], "900 K": [668, 470, 274, 98]}, "seebeck_coefficient_by_axis_microvolt_per_K": {"best conducting": {"300 K": [577, 381, 198, 63], "600 K": [682, 484, 290, 121], "900 K": [739, 541, 344, 162]}, "second": {"300 K": [564, 367, 181, 64], "600 K": [670, 472, 279, 118], "900 K": [731, 533, 337, 156]}, "third": {"300 K": [630, 432, 234, 77], "600 K": [709, 511, 314, 146], "900 K": [767, 569, 372, 191]}}, "conductivity_over_relaxation_time_1e18_per_ohm_m_s": {"300 K": [0.027, 0.27, 2.5, 18], "600 K": [0.02, 0.2, 2.0, 16], "900 K": [0.016, 0.16, 1.6, 13]}, "conductivity_over_relaxation_time_by_axis_1e18_per_ohm_m_s": {"best conducting": {"300 K": [0.059, 0.59, 5.5, 39], "600 K": [0.044, 0.44, 4.3, 34], "900 K": [0.035, 0.35, 3.4, 29]}, "second": {"300 K": [0.019, 0.19, 1.7, 10], "600 K": [0.013, 0.13, 1.2, 9.1], "900 K": [0.0096, 0.095, 0.93, 7.7]}, "third": {"300 K": [0.0035, 0.035, 0.37, 3.1], "600 K": [0.0036, 0.036, 0.35, 3.1], "900 K": [0.0032, 0.032, 0.32, 2.9]}}, "fermi_level_below_the_valence_band_top_eV": {"300 K": [-0.11, -0.05, 0.02, 0.14], "600 K": [-0.28, -0.17, -0.04, 0.12], "900 K": [-0.49, -0.31, -0.13, 0.08]}, "conductivity_mass_in_electron_masses": {"300 K": [1.0, 1.0, 1.1, 1.6], "600 K": [1.4, 1.4, 1.4, 1.8], "900 K": [1.8, 1.8, 1.8, 2.1]}, "seebeck_mass_in_electron_masses": {"300 K": [1.9, 1.9, 2.0, 2.2], "600 K": [2.1, 2.1, 2.2, 2.3], "900 K": [2.2, 2.2, 2.3, 2.3]}, "highest_power_factor_over_relaxation_time_1e10_W_per_m_K2_s": {"300 K": 10, "600 K": 24, "900 K": 35}, "doping_at_that_power_factor_per_cm3": {"300 K": 2e+20, "600 K": 6e+20, "900 K": 9e+20}, "seebeck_coefficient_at_that_power_factor_microvolt_per_K": {"300 K": 139, "600 K": 156, "900 K": 168}, "gap_of_these_bands_eV": 2.32}, "structure": {"cell": {"a": 6.612, "b": 6.849, "c": 7.009, "alpha": 83.98, "beta": 87.41, "gamma": 83.88}, "sites": [["Y", "2i", 0.2085, 0.2059, 0.0681], ["P", "2i", 0.3083, 0.7673, 0.7967], ["Se", "2i", 0.0928, 0.0353, 0.7312], ["Se", "2i", 0.1133, 0.532, 0.7531], ["Se", "2i", 0.3833, 0.7647, 0.104], ["S", "2i", 0.438, 0.2462, 0.3716]], "relaxed_in": "r²SCAN+rVV10", "starting_structure": "a calculated one from the Open Quantum Materials Database"}, "ground_state": {"method": "r²SCAN+rVV10", "program": "dft", "energy_above_hull_meV_per_atom": 11, "magnetic_order": "none"}, "notes_on_the_results": {"notes": ["The bands are r²SCAN's, corrected by a fit to HSE06's own levels at 40 k-points. Near the edges the fit misses a point that is left out of it by about 4 meV, on average.", "The bands have a gap of 2.32 eV, against a gap of 1.81 eV in r²SCAN with spin–orbit coupling.", "Within 0.3 eV of their top, the valence bands have maxima at Γ (one valley), at the zone-boundary point k = (0.5, 0, 0) (one valley, 0.16 eV lower), at the zone-boundary point k = (0, 0, 0.5) (one valley, 0.19 eV lower) and at the zone-boundary point k = (0.5, 0, 0) (one valley, 0.24 eV lower). Here k is in the reciprocal axes of the conventional cell. Valleys with a barrier of under 15 meV between them count as one.", "The remaining notes are on the crystal's structure and ground state.", "Another structure of this formula, one from OQMD in space group P-1 too but with its atoms arranged differently, lies 10 meV per atom below the crystal."]}, "run_times": {"this_property": ["r²SCAN single point (12 atoms, 36 k-points): 13 s on 4 vCPUs (AMD EPYC).", "r²SCAN single point (12 atoms, 140 k-points): 11 s on 16 vCPUs (AMD EPYC).", "r²SCAN single point with band energies, 2 runs (12 atoms, 36 k-points): 8 s (bands at 53 k-points) and 17 s (bands at 125 k-points) on 16 vCPUs (AMD EPYC).", "r²SCAN single point with band energies (12 atoms, 36 k-points, bands at 30 k-points): 19 s on 4 vCPUs (AMD EPYC).", "r²SCAN+SOC single point with band energies, 7 runs (12 atoms, 36 k-points): from 10 s (bands at 25 k-points) to 64 s (bands at 71 k-points) on 16 vCPUs, summing to 4.5 min.", "Gaussian-process model of a hybrid's correction to the bands, 3 runs: 2 s each on 4 vCPUs (Intel Xeon), summing to 6 s.", "HSE06+SOC single point with band energies, 3 runs (12 atoms, 18 k-points, light settings): from 93 s to 2.5 min (both of those: bands at 9 k-points) on 32 vCPUs (Intel Xeon), summing to 6.3 min.", "BoltzTraP2, band interpolation and Boltzmann transport (12 atoms, 10 bands, 293 irreducible k-points): 6 s on 4 vCPUs (Intel Xeon).", "BoltzTraP2, band interpolation and search for valleys (12 atoms, 10 bands, 293 irreducible k-points): 5 s on 4 vCPUs (Intel Xeon).", "Together these used 4.8 vCPU-hours."]}}